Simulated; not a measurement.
{"formula": "LaGd3S6", "space_group": "P2_1/m", "property": "Mössbauer parameters", "of": {"nucleus": "155Gd"}, "method": {"name": "r²SCAN", "program": "dft", "known_error": "In our tests its isomer shifts missed 17 measured ones by 0.02 mm/s on average, of a range of 0.7."}, "notes": ["The parameters are for atoms at rest. Velocities are for the γ ray of 86.5 keV. The coupling is eQVzz, for the ground level's tabulated quadrupole moment Q of +1270 mb (Stone, IAEA, INDC(NDS)-0833, 2021). A site's number counts its element's sites in the structure's order.", "The isomer shift is against a source in SmPd₃, from the density at the nucleus by a straight line that is fitted to the measured shifts of 17 sites. Thirteen of those sites are in closely related silicides, and none is in an oxide. In our tests on three metals, Vzz was 0.4 to 1.6 times the measured one.", "Spin–orbit coupling is left out, which can move the gradients at and beside Gd. In our tests it moved some heavy elements' by next to nothing, and Bi's in Bi₂Se₃ by over half.", "The gradients are those of the magnetic state, whose order, uneven filling of the orbitals or slight distortion can give a site a gradient or an asymmetry that the structure's symmetry forbids.", "The remaining notes are on the crystal's structure and ground state.", "The gap in r²SCAN is typically 20 to 30% too narrow, by our tests.", "r²SCAN can choose the wrong magnetic order, or give one to a crystal that really has none."], "caution": "The crystal's structure or ground state is in some doubt; see the notes after the results.", "values": {"sites": {"Gd1": {"isomer_shift_mm_per_s": 0.48, "quadrupole_coupling_mm_per_s": 2.59, "Vzz_1e21_V_per_m2": 5.89, "asymmetry": 0.41, "Vzz_axis": "at 56° to its shortest bond (to S)"}, "Gd2": {"isomer_shift_mm_per_s": 0.5, "quadrupole_coupling_mm_per_s": 3.19, "Vzz_1e21_V_per_m2": 7.24, "asymmetry": 0.73, "Vzz_axis": "along a"}, "Gd3": {"isomer_shift_mm_per_s": 0.55, "quadrupole_coupling_mm_per_s": -3.11, "Vzz_1e21_V_per_m2": -7.07, "asymmetry": 0.12, "Vzz_axis": "at 50° to its shortest bond (to S)"}}, "mean_isomer_shift_mm_per_s": 0.51}, "structure": {"cell": {"a": 11.19, "b": 4.057, "c": 11.482, "beta": 108.53}, "sites": [["La", "2e", 0.0499, 0.25, 0.1936], ["Gd", "2e", 0.1614, 0.25, 0.5868], ["Gd", "2e", 0.4423, 0.25, 0.3323], ["Gd", "2e", 0.68, 0.25, 0.0026], ["S", "2e", 0.1181, 0.25, 0.9623], ["S", "2e", 0.3953, 0.25, 0.5582], ["S", "2e", 0.4775, 0.25, 0.1105], ["S", "2e", 0.7337, 0.25, 0.7721], ["S", "2e", 0.805, 0.25, 0.2519], ["S", "2e", 0.9178, 0.25, 0.5941]], "relaxed_in": "r²SCAN", "starting_structure": "a guess, made by putting other elements into another crystal's structure, and relaxing or resizing it with learned potentials"}, "ground_state": {"method": "r²SCAN", "program": "dft", "energy_above_hull_meV_per_atom": 0, "magnetic_order": "antiferromagnetic", "kind_of_order_is_decided_in_this_method": false}, "notes_on_the_results": {"notes": ["No hyperfine field is given, since in our tests at Eu and Gd its contact part was 3 to 8 times the whole measured field.", "The remaining notes are on the crystal's structure and ground state.", "The magnetic order is undecided, since the lowest states are too close to rank with confidence."]}, "run_times": {"this_property": ["r²SCAN single point with electric field gradients (20 atoms, 84 k-points, spin-polarised): 2.5 min on 16 vCPUs (Intel Xeon)."]}}